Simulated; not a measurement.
{"formula": "Ni2NbSn", "space_group": "Fm-3m", "property": "sound speeds, the Debye temperature, and rough estimates of the thermal conductivity", "method": {"name": "Christoffel's equation for sound, starting from the crystal as relaxed in revPBE", "program": "dft", "run_in": "revPBE", "by_quantity": ["Debye temperature, longitudinal speed of sound, transverse speed of sound: revPBE, from the elastic constants"], "in_general": "The elastic constants, from strained cells in the ground state's own method, give the speeds and the Debye temperature. Cahill's model gives the conductivity of a glass, and Slack's formula a rough one for the crystal, with no scattering calculated and the anharmonicity guessed from Poisson's ratio. In our test on 51 measured crystals, with r²SCAN's elastic constants, Slack's was typically off by a factor of 2.6, either way. The ground state's own program gives the stresses. Our own scripts fit the elastic constants to them, and apply the published formulas."}, "structure": {"cell": {"a": 6.233}, "sites": [["Ni", "8c", 0.25, 0.25, 0.25], ["Nb", "4a", 0, 0, 0], ["Sn", "4b", 0.5, 0.5, 0.5]], "relaxed_in": "revPBE", "starting_structure": "a measured one from the Crystallography Open Database"}, "values": {"longitudinal_sound_speed_of_a_polycrystal_in_km/s": 4.82, "shear_sound_speed_of_a_polycrystal_in_km/s": 1.96, "Debye_mean_of_the_sound_speeds_in_km/s": 2.11, "highest_sound_speed_in_any_direction_in_km/s": 5.37, "lowest_sound_speed_in_any_direction_in_km/s": 1.08, "acoustic_impedance_of_a_polycrystal_in_MRayl": 43.5, "Debye_temperature_from_the_elastic_constants_in_K": 254, "least_lattice_thermal_conductivity_at_300_K_by_Cahill's_model_in_W/(m_K)": 0.72, "lattice_thermal_conductivity_at_300_K_by_Slack's_formula_in_W/(m_K)": null}, "notes_on_the_results": {"notes": ["Sound, from the elastic constants by the DFT code's revPBE: in a polycrystal 4.82 km/s lengthwise and 1.96 in shear, from a bulk modulus of 164 GPa, a shear modulus of 34.5 GPa and a density of 9.02 g/cm³. Its acoustic impedance is 43.5 MRayl.", "The three waves' speeds in km/s are 4.44, 2.82 and 2.82 along a. Over all directions they range from 1.08 to 5.37.", "Debye temperature: 254 K, from a mean speed of 2.11 km/s, which is over the single crystal's directions and weights the slowest waves most.", "Cahill's model gives 0.72 W/(m K) at 300 K for the conductivity that its lattice would have as a glass, which is roughly the least that it could have.", "In revPBE it is a metal, whose electrons carry and scatter heat, so Slack's estimate is left out."]}, "run_times": {"this_calculation": ["revPBE relaxation in a fixed cell for the elastic constants, 2 runs (4 atoms, 17×17×17 k-mesh, 3 steps): 22 s each on 16 vCPUs (Intel Xeon)."]}}